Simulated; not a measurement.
{"fragment": "CNH2", "formula": "CH2N", "face": "Pt(111)", "about": "Part of a network of reactions for the thermal atomic layer deposition of Pt on itself. The slab was cut from the crystal at rev-vdW-DF2's lattice (a = 3.954 Å), and is 6.8 Å thick, with its lowest 50% of atoms held. In rev-vdW-DF2's tests of this slab with Cl, CO and an adatom, a finer k-mesh than the energies' moved an energy of adsorption by up to 0.02 eV (1.5%), a wider cell (where the site was the same) by 0.03 eV (1.7%), and more held layers by 0.04 eV (2.7%), where the percentages are of those energies' mean size.", "method": "Plane-wave PAW DFT. rev-vdW-DF2 made the structures and vibrations, from starts that learned potentials proposed, and r²SCAN+rVV10, optB88-vdW and RPBE are single points on those structures. optB88-vdW is close kin to rev-vdW-DF2, so their agreement shows little, and RPBE has no dispersion, so it binds large fragments too weakly. A star marks what is adsorbed. Each fragment is alone in its cell on a clean face, where a film that grows is crowded and rough. Energies are electronic, with no zero-point energy unless they say so. The slab is Pt76, with its lowest 38 atoms held, in a cell of 1.29 nm² by 22.5 Å, with a dipole correction. Its k-mesh is 2×2 shifted for structures and 3×3 shifted for energies, which are extrapolated from a Gaussian smearing of 0.2 eV. Each energy had a search for lower electronic states. rev-vdW-DF2's also tested for a magnet, and the other methods have spin only where it found one. Free molecules and solids were relaxed in rev-vdW-DF2 too, in cells and meshes of their own, and each method has one cutoff for them and the slab. Atoms count as bonded within 1.22 times the sum of their covalent radii plus 0.1 Å, and hollows of different stacking aren't told apart. Wavenumbers are with the slab held still, so by the reduced mass the stretch of a bond to one of its atoms is too low, by up to about half where that atom is much the lighter.", "search": "The learned potential PET-MAD relaxed 40 starts, which were made by docking it at random sites. It then tried 16 changes to the lowest. Another learned potential relaxed 96 more starts. DFT relaxed 2 of the proposed structures.", "known_errors": ["Against 9 binding energies of H, O and small molecules on Ru, Rh and Ir, derived from measurements, the mean absolute error was 0.33 eV (29% of the mean size) in rev-vdW-DF2, 0.49 (43%) in r²SCAN+rVV10, 0.33 (29%) in optB88-vdW and 0.29 (25%) in RPBE. In rev-vdW-DF2, all of them were too strong. RPBE's error is mostly that of NH₃ and two alkanes, which it binds too weakly or not at all. In rev-vdW-DF2, 7 differences between them of over 0.2 eV (0.61 on average) were 25% off, and 100% had the right sign. So rev-vdW-DF2 missed our pass mark (0.2 eV and 25%, with differences under 50% off and 85% right in sign). Trends between faces are barely tested. No measured case had a halogen, a precursor or a large ligand, or was on Mo or a compound.", "A random 75 early fragments were searched again, about three times as hard and from another seed. In rev-vdW-DF2 that found a state over 0.1 eV lower (3% of a mean formation energy) in 6 of them, by at most 0.8 eV. The larger ones among them had had about 50 to 65 starts on PET-MAD, where later ones have 112."], "formation_energy_eV": {"reaction": "CH4(g) + NH3(g) → CNH2* + 2.5 H2(g)", "rev-vdW-DF2": 0.53, "r²SCAN+rVV10": 0.55, "optB88-vdW": 0.59, "RPBE": 1.27, "range": "0.74 eV, 101% of their mean size (0.06 eV without RPBE)", "signs": "agree"}, "in_rev-vdW-DF2": {"bonded": "C to 3 Pt", "bonds_to_the_slab_Å": {"C1–Pt(s)": [2.0, 2.0, 2.09]}, "own_bonds_Å": {"C1–N2": 1.34, "N2–H3": 1.02, "N2–H4": 1.02}, "bader_charge_e": 0.07, "bader_charges_e": {"C1": 0.33, "N2": -1.11, "H3": 0.42, "H4": 0.42}, "work_function_eV": {"clean": 5.95, "with_it": 5.15}, "d_band_centre_of_the_bonded_atoms_when_clean_eV": -2.18, "largest_move_of_a_slab_atom_Å": 0.14, "wavenumbers_cm-1": "148 153 184 287 368 414 507 1070 1311 1549 3420 3537", "poses_and_their_eV_above_it_on_the_structures_mesh": [["C to 3 Pt", 0.0], ["C to 3 Pt", 0.1]], "structure_Å": "C1 0.00 0.00 1.28; N2 -0.02 0.03 2.62; H3 0.60 0.65 3.13; H4 -0.80 -0.39 3.13; Pt(s) -0.73 -1.46 0.13; Pt(s) -1.04 1.39 0.12; Pt(s) 1.61 0.28 0.13"}, "run_times": ["a search for a fragment's poses with the learned potential PET-MAD (80 atoms): 171 s on 16 vCPUs (AMD EPYC).", "relaxations with a learned potential, and not DFT (80 atoms): 11 s on one shared H100.", "rev-vdW-DF2 relaxation of a slab, 3 runs (76 to 80 atoms): 85 to 141 s each on 16 vCPUs (AMD EPYC, Intel Xeon).", "rev-vdW-DF2 single point on a slab, with a search for lower electronic states, 3 runs (76 to 80 atoms): 46 to 789 s each on 16 vCPUs (AMD EPYC, Intel Xeon).", "r²SCAN+rVV10 single point on a slab, with a search for lower electronic states, 2 runs (76 to 80 atoms): 152 to 208 s each on 16 vCPUs (AMD EPYC).", "optB88-vdW single point on a slab, with a search for lower electronic states, 2 runs (76 to 80 atoms): 71 to 108 s each on 16 vCPUs (AMD EPYC, Intel Xeon).", "RPBE single point on a slab, with a search for lower electronic states, 2 runs (76 to 80 atoms): 67 to 78 s each on 16 vCPUs (AMD EPYC).", "rev-vdW-DF2 force constants of an adsorbate by finite differences in the DFT code (80 atoms): 1,511 s on 16 vCPUs (Intel Xeon)."]}